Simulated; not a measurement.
{"formula": "AgGaO2", "space_group": "R-3m", "property": "the elastic constants, and the bulk, shear and Young's moduli", "method": {"name": "small strains, starting from the crystal as relaxed in BLYP", "program": "our DFT code", "run_in": "BLYP", "as_run": ["Our DFT code strained the relaxed crystal, in BLYP."], "in_general": "The cell is strained slightly along each independent direction, its atoms are relaxed, and the elastic constants are read from the stresses, in the ground state's own method and magnetic order. The moduli are Hill's means for a dense polycrystal at 0 K. They say how a perfect crystal gives at first, and nothing of when it yields or breaks. Our DFT code, VASP or ABINIT gives the forces and stresses, and our own scripts fit the constants to them. Outside our DFT code they also relax the atoms, and they correct VASP's stress for its cutoff."}, "notes": ["Our DFT code strained the relaxed crystal, in BLYP."], "caution": "Some of these results are doubtful; see the notes after them.", "structure": {"cell": {"a": 3.078, "c": 18.975}, "sites": [["Ag", "3a", 0, 0, 0], ["Ga", "3b", 0, 0, 0.5], ["O", "6c", 0, 0, 0.1132]], "relaxed_in": "BLYP", "starting_structure": "a calculated one from the Open Quantum Materials Database"}, "values": {"bulk_modulus_in_GPa": 123, "shear_modulus_in_GPa": 47, "Young's_modulus_in_GPa": 125}, "notes_on_the_results": {"notes": ["Elastic constants in GPa (atoms relaxed under strains of about 1%, x along a and y in the plane of a and b): C₁₁ = 199, C₁₂ = 77.5, C₁₃ = 57.5, C₃₃ = 349, C₄₄ = 21.0, C₁₄ = 4.5.", "A polycrystal, by Hill's mean: bulk modulus 123 GPa, shear modulus 46.8 GPa, Young's modulus 125 GPa, Poisson's ratio 0.33. The crystal is so anisotropic that the mean is only a rough guide, since Reuss's and Voigt's bounds put the shear modulus between 36.1 and 57.6 GPa."]}, "run_times": {"this_calculation": ["Our DFT code, BLYP relaxation in a fixed cell for the elastic constants, 4 runs (4 atoms, 1,323 k-points, 3 steps): 5 to 13 s each on 16 vCPUs, summing to 30 s."]}}